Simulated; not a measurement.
{"formula": "KLi2CeI6", "space_group": "R3", "property": "electric field gradients and quadrupole couplings", "method": {"name": "r²SCAN+U (U = 1 eV on Ce)", "program": "dft", "known_error": "In our tests on 74 crystals, none a known magnet or with a U, 83 quadrupole couplings lay typically 10% from the measured ones, but small ones can be far off, and in four salts with nearly degenerate d orbitals Fe's Mössbauer splittings were mostly 1.6 to 3 times too large."}, "notes": ["The gradients are for atoms at rest. Vzz is the tensor's principal value of largest size. A coupling is the size of eQVzz/h, for the isotope's tabulated quadrupole moment Q (Stone, IAEA, INDC(NDS)-0833, 2021). A site's number counts its element's sites in the structure's order.", "Spin–orbit coupling is left out, which can move the gradients at and beside Ce and I. In our tests it moved some heavy elements' by next to nothing, and Bi's in Bi₂Se₃ by over half.", "The gradients are those of the magnetic state, whose order, uneven filling of the orbitals or slight distortion can give a site a gradient or an asymmetry that the structure's symmetry forbids. Where it makes a site's atoms differ, the largest is given. An NQR line leaves out the hyperfine field of that order, which would split it.", "The remaining notes are on the crystal's structure and ground state.", "In our tests on UO₂, CeO₂ and CeF₃, the gap in r²SCAN+U was about 1 to 3 eV too narrow (against the measured gaps in Chen and Kaltsoyannis, J. Phys. Chem. C 126, 11426, 2022; Lukens et al., Chemical Science, 2023; and Itoh et al., Journal of Luminescence, 2009).", "r²SCAN+U can choose the wrong magnetic order, or give one to a crystal that really has none."], "caution": "Some of these results are doubtful; see the notes after them.", "structure": {"cell": {"a": 7.947, "c": 21.594}, "sites": [["K", "3a", 0, 0, 0], ["Li", "3a", 0, 0, 0.1997], ["Li", "3a", 0, 0, 0.7056], ["Ce", "3a", 0, 0, 0.5143], ["I", "9b", 0.0019, 0.354, 0.4461], ["I", "9b", 0.0685, 0.7311, 0.2759]], "relaxed_in": "r²SCAN+U (U = 1 eV on Ce)", "starting_structure": "a calculated one from the Alexandria database"}, "values": {"sites": {"K": {"Vzz_1e21_V_per_m2": 0.5, "asymmetry": 0.0, "isotope": "39K", "quadrupole_coupling_size_MHz": 0.732, "highest_NQR_line_MHz": 0.366}, "Li1": {"Vzz_1e21_V_per_m2": 0.008, "asymmetry": 0.0, "isotope": "7Li", "quadrupole_coupling_size_MHz": 0.0073, "highest_NQR_line_MHz": 0.0036}, "Li2": {"Vzz_1e21_V_per_m2": 0.0}, "Ce": {"Vzz_1e21_V_per_m2": null}, "I1": {"Vzz_1e21_V_per_m2": -12.0, "asymmetry": 0.91, "Vzz_axis": "at 87° to its shortest bond (to Li)", "isotope": "127I", "quadrupole_coupling_size_MHz": 199, "highest_NQR_line_MHz": 53.5}, "I2": {"Vzz_1e21_V_per_m2": -11.2, "asymmetry": 0.39, "Vzz_axis": "at 75° to its shortest bond (to Li)", "isotope": "127I", "quadrupole_coupling_size_MHz": 187, "highest_NQR_line_MHz": 54.6}}}, "ground_state": {"method": "r²SCAN+U", "program": "dft", "energy_above_hull_meV_per_atom": 41, "magnetic_order": "ferromagnetic", "kind_of_order_is_decided_in_this_method": false}, "notes_on_the_results": {"notes": ["In 10²¹ V/m², Vzz comes out as +1.18 (asymmetry 0.00) at Ce. That isn't given as a value, since the f shell may be partly filled, and this calculation can't be relied on for which of its orbitals are filled.", "By Löwdin's projections, I1's p orbital along the axis of Vzz holds 1.90 electrons, and the two across it 1.82 each on average; I2's p orbital along the axis of Vzz holds 1.90 electrons, and the two across it 1.81 each on average. These counts move charge from anions to cations, so they compare only between sites with like neighbours, and to about 0.03 electron. In our tests an imbalance of under 0.2 electron followed the gradient poorly.", "At Li2, Vzz is under 0.005 in size, and is counted as zero.", "Where the asymmetry is near 1, Vzz's sign and axis say little.", "The remaining notes are on the crystal's structure and ground state.", "The competing phase LiI in space group P6_3mc has its ions in tetrahedra, and isn't the usual form, which is rock salt.", "The magnetic order is undecided, since the lowest states are too close to rank with confidence. The spins lie 7.9 Å or more apart and hardly couple, so they would be paramagnetic at all but the lowest temperatures.", "The electrons with a U may settle in several states, and this is the lowest that a search found in this cell."]}, "run_times": {"this_property": ["r²SCAN+U single point with electric field gradients (10 atoms, 128 k-points, spin-polarised): 36 s on 16 vCPUs (Intel Xeon).", "r²SCAN+U single point (10 atoms, 128 k-points, spin-polarised): 48 s on 16 vCPUs (Intel Xeon).", "Together these used 22 vCPU-minutes."]}}